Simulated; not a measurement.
{"property": "how strain changes a point defect's energies", "host": "B2 RuAl", "formula": "RuAl", "defect": "Ni on a site of Al", "symbol": "Ni_Al", "method": "Plane-wave PAW DFT, in a supercell of 128 sites with 6×6×6 k-points, Methfessel–Paxton smearing of 0.2 eV and the defect's own symmetry, at 0 K and without vibrations, dispersion or spin–orbit coupling. It started on that site and was rattled and relaxed, and no other site was searched. PBEsol relaxed the atoms to 0.005 eV/Å without strain, and to 0.01 at each strain of the series. r²SCAN and RPBE each moved the atoms again, without strain. Each method has its own lattice and elastic constants, and its cutoff's middle is 390 eV in PBEsol, 570 eV in r²SCAN and 390 eV in RPBE. Each relaxed cell was searched for lower electronic states of that symmetry. A strained one starts from the unstrained structure and magnetic order, so another form may come lower under strain. Dipoles come from the stress less the perfect supercell's, averaged over the defect's own symmetry.", "known_error": "On about 4×4×4 k-points the main method (PBEsol, or RPBE in Fe, Co and Ni) missed 63 measured volumes of solutes and vacancies in elemental metals by just over 25% of their mean size on average, with every clear sign right, which narrowly fails a mark that was set beforehand. It was worst in iron and for both vacancies that were checked, whose contractions came out about twice the measured ones. No compound was checked. The series' departures from straight lines depend on the k-mesh, and are unsure.", "definitions": "Strain and stress are positive in tension. The conventional cell's a lies along x and its b in the plane of x and y, and tensors are listed as xx, yy, zz, yz, xz and xy. The elastic dipole is minus the formation energy's slope in the strain, with the atoms' chemical potentials fixed. The relaxation volume is that energy's slope in the pressure, where 1 Å³ is 6.24 meV/GPa. It's the crystal's change of volume at a fixed number of sites. An atom's listed neighbours are only its nearest, and may leave out bonds that are over about a tenth longer. Under biaxial strain the crystal is a film on the named plane with a free face, and under uniaxial stress a bar along the named direction with free sides, both by linear elasticity.", "notes": [], "host_crystal": {"space_group": "Pm-3m", "a_b_c_Å": {"PBEsol": [2.976, 2.976, 2.976], "r²SCAN": [2.983, 2.983, 2.983], "RPBE": [3.021, 3.021, 3.021]}, "volume_per_atom_Å3": {"PBEsol": 13.18, "r²SCAN": 13.27, "RPBE": 13.79}, "bulk_modulus_GPa": {"PBEsol": 219, "r²SCAN": 221, "RPBE": 194}, "elastic_constants_in_PBEsol_GPa": {"C11": 337, "C12": 160, "C44": 136}}, "structure_in_PBEsol": {"point_group_within_0.04_Å": "m-3m", "in_words": "One Ni has 8 Ru at 2.54 Å, and lies on a site of Al, which in the perfect crystal has 8 neighbours at a mean 2.58 Å.", "nearest_atoms_Å": ["Ni 0.00 0.00 0.00", "Ru -1.47 -1.47 -1.47", "Ru -1.47 -1.47 1.47", "Ru 1.47 -1.47 -1.47", "Ru 1.47 -1.47 1.47", "Ru -1.47 1.47 -1.47", "Ru 1.47 1.47 -1.47", "Ru -1.47 1.47 1.47", "Ru 1.47 1.47 1.47"]}, "Bader_charges_and_volumes_in_PBEsol": "Ni +0.01 e and 10.6 Å³; the perfect host's Al +1.95 e and 5.3 Å³; the perfect host's Ru -1.95 e and 21.1 Å³", "elastic_dipole_eV": {"PBEsol": [-3.4, -3.4, -3.4, 0.0, 0.0, 0.0], "r²SCAN": [-3.3, -3.3, -3.3, 0.0, 0.0, 0.0], "RPBE": [-2.6, -2.6, -2.6, 0.0, 0.0, 0.0]}, "relaxation_volume_Å3": {"PBEsol": -2.5, "r²SCAN": -2.4, "RPBE": -2.2}, "slopes_of_the_formation_energy": {"meV_per_%_of_biaxial_strain": {"(0 0 1)": {"PBEsol": 36, "r²SCAN": 35, "RPBE": 28}}, "meV_per_%_of_strain_under_uniaxial_stress": {"[1 0 0]": {"PBEsol": 12, "r²SCAN": 12, "RPBE": 10}}}, "agreement_of_the_methods": "Each of the defect's volumes and slopes has 3 methods. Of the 3 that aren't close to zero, they agree on every sign, and their range is a median 21% of the largest size.", "series_in_PBEsol": {"hydrostatic_pressure": {"volume_change_%": [-1.5, 0.0, 1.5], "pressure_GPa": [3.41, 0.0, -3.17], "defect": {"change_in_formation_energy_meV": [-52, 0, 51], "mean_distance_from_Ni_to_its_8_nearest_Ru_Å": [2.526, 2.538, 2.55]}}, "biaxial_strain_on_(0 0 1)": {"strain_%": [-2.0, -1.0, 0.0, 1.0, 2.0], "stress_GPa": [-7.35, -3.56, 0.0, 3.35, 6.53], "volume_change_per_unit_strain": 1.05, "defect": {"change_in_formation_energy_meV": [-84, -39, 0, 33, 62], "mean_distance_from_Ni_to_its_8_nearest_Ru_Å": [2.523, 2.53, 2.538, 2.546, 2.555]}}, "uniaxial_stress_along_[1 0 0]": {"strain_%": [-1.0, 0.0, 1.0], "stress_GPa": [-2.4, 0.0, 2.28], "volume_change_per_unit_strain": 0.36, "defect": {"change_in_formation_energy_meV": [-13, 0, 11], "mean_distance_from_Ni_to_its_8_nearest_Ru_Å": [2.535, 2.538, 2.541]}}}, "run_times": ["PBEsol relaxation, in the DFT code (128 atoms): 50 s on 32 vCPUs (AMD EPYC).", "PBEsol relaxation and search for lower states of the perfect supercell, in the DFT code (128 atoms): 69 s on 32 vCPUs (AMD EPYC).", "PBEsol relaxation and search for lower states, in the DFT code (128 atoms): 274 s on 32 vCPUs (Intel Xeon).", "PBEsol relaxations and searches for lower states under strain of the perfect supercell, in the DFT code, 3 runs (128 atoms): 167 to 805 s each on 32 vCPUs (AMD EPYC).", "PBEsol relaxations and searches for lower states under strain, in the DFT code, 3 runs (128 atoms): 1,226 to 1,528 s each on 32 vCPUs (Intel Xeon).", "r²SCAN relaxation and search for lower states of the perfect supercell, in the DFT code (128 atoms): 201 s on 32 vCPUs (AMD EPYC).", "r²SCAN relaxation and search for lower states, in the DFT code (128 atoms): 1,835 s on 32 vCPUs (Intel Xeon).", "RPBE relaxation and search for lower states of the perfect supercell, in the DFT code (128 atoms): 80 s on 32 vCPUs (AMD EPYC).", "RPBE relaxation and search for lower states, in the DFT code (128 atoms): 891 s on 32 vCPUs (Intel Xeon)."]}